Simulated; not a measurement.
{"formula": "CsGaI4", "space_group": "I-4", "property": "Bader charges", "method": {"name": "r²SCAN+rVV10, with Bader's analysis of the density", "program": "our DFT code", "known_error": "In our tests on over 100 crystals, our DFT code's and VASP's mean charges of an element differed by 0.01 e in the median, and by about 0.3 e at most, in perchlorates, where our DFT code's match a calculation with all the electrons."}, "notes": ["A Bader charge is not an oxidation state: in a salt it's usually smaller, and in an alloy it also counts how the atoms share the space.", "Our own script averages the atoms' charges, and gives any maximum of the density on a bond between two like atoms of a non-metal or metalloid to those atoms.", "The values leave out spin–orbit coupling.", "The remaining notes are on the crystal's structure and ground state.", "The gap of a halide in r²SCAN+rVV10 is typically 25 to 35% too narrow, by our tests.", "With spin–orbit coupling a gap in r²SCAN+rVV10 is usually too narrow, so it needn't be nearer the real one than the gap without."], "values": {"mean_charges_e": {"Cs": 0.85, "Ga": 1.05, "I": -0.47}, "mean_basin_volumes_Å3": {"Cs": 41.9, "Ga": 15.2, "I": 50.5}}, "structure": {"cell": {"a": 9.185, "c": 6.143}, "sites": [["Cs", "2a", 0, 0, 0], ["Ga", "2c", 0, 0.5, 0.25], ["I", "8g", 0.1125, 0.2984, 0.4839]], "relaxed_in": "r²SCAN+rVV10", "starting_structure": "a calculated one from the Alexandria database"}, "ground_state": {"method": "r²SCAN+rVV10", "program": "our DFT code", "energy_above_hull_meV_per_atom": 0, "magnetic_order": "none"}, "run_times": {"this_property": ["Our DFT code, r²SCAN+rVV10 single point with Bader charges (6 atoms, 160 k-points): 41 s on 4 vCPUs (Intel Xeon)."]}}